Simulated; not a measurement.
{"formula": "LaNdN2", "space_group": "R-3m", "property": "relaxed structure and formation energy", "method": {"name": "r²SCAN", "program": "our DFT code", "known_error": "On compounds of trivalent lanthanides with 4f in the core in our tests, it missed measured volumes by 1.5% and five formation enthalpies by 0.1 eV per atom on average. Its competing phases and elements may have used any of our builds. Put on one zero, their energies agreed within 0.13 meV per atom in nine of ten, but about one magnetic run in fifty ended in another state."}, "notes": ["A learned potential took the relaxation's first steps, and DFT finished it. No distortion of lower symmetry was looked for, except any that an order of spins or orbitals brings, so the crystal may be unstable against one.", "The hull is built from a list of measured and predicted phases of these elements, in the same method. Most of those were relaxed by a learned potential and then loosely by DFT, which in a few left the potential's cell as it was.", "Our list of phases has no other structure of this formula, so none was compared.", "The relaxed crystal is itself among the listed phases, one from the Materials Project.", "Nd is calculated as trivalent, with its 4f electrons held in the core, so their moment and levels are left out. Its PAW file is pslibrary's, regenerated with an added f projector that was set by agreement with VASP.", "Holding 4f in the core leaves false steps in formation energy from one lanthanide to the next. The energy above the hull mostly cancels these steps. A frozen 4f shell overstates the lanthanides' contraction. In our r²SCAN tests against measured cells, insulators' volumes were typically 2% too large with Pr or Nd and 1 to 2% too small with Dy to Tm, against 0.5% too large with Y, La or Lu."], "caution": "Some of these results are doubtful; see the notes after them.", "values": {"formation_energy_eV_per_atom": -1.551, "energy_above_hull_meV_per_atom": 10, "band_gap_eV": 0.32, "gap_is_direct": true, "least_direct_gap_eV": 0.32, "density_g_per_cm3": 7.22, "volume_Å3_per_atom": 17.89, "magnetic_order_without_4f_moments": "none", "dimensions_of_bonding": 3, "is_polar": false, "nearest_neighbours_Å": {"Nd–N": 2.6, "La–N": 2.63}, "neighbours": {"La": "6 N at 2.63 Å, 6 La at 3.70 Å and 6 Nd at 3.70 Å [LaN₆ octahedron]", "Nd": "6 N at 2.60 Å, 6 Nd at 3.70 Å and 6 La at 3.70 Å [NdN₆ octahedron]", "N": "3 Nd at 2.60 Å and 3 La at 2.63 Å"}, "lowest_mixture_of_other_formulas": [{"formula": "LaN", "space_group": "I4mm", "share_of_atoms": 0.5, "formation_energy_eV_per_atom": -1.531, "structure_is_from": "our own calculations"}, {"formula": "NdN", "space_group": "Fm-3m", "share_of_atoms": 0.5, "formation_energy_eV_per_atom": -1.59, "structure_is_from": "the Materials Project"}], "energy_above_that_mixture_meV_per_atom": 10}, "structure": {"cell": {"a": 3.696, "c": 18.141}, "sites": [["La", "3a", 0, 0, 0], ["Nd", "3b", 0, 0, 0.5], ["N", "6c", 0, 0, 0.2485]], "relaxed_in": "r²SCAN", "before_relaxation": {"source": "a calculated one from the Materials Project", "space_group": "R-3m", "cell": {"a": 3.694, "c": 18.133}, "sites": [["La", "3a", 0, 0, 0], ["Nd", "3b", 0, 0, 0.5], ["N", "6c", 0, 0, 0.2486]]}}, "notes_on_the_results": {"notes": ["With a gap as narrow as this crystal's, r²SCAN can put the wrong valley lowest, as it does in Ge.", "Through its 6 N, La shares edges with 6 La and 6 Nd, and corners with 6 Nd. Through its 6 N, Nd shares edges with 6 La and 6 Nd, and corners with 6 La.", "The formation energy is relative to double hcp La, double hcp Nd and N₂ molecules.", "The LaN in the mixture lies 12 meV per atom below a measured form, which is in space group Fm-3m (COD 1537959).", "No moments survive from a start with parallel spins.", "The band gap is direct, at the zone-boundary point k = (0, 0.5, 1). Here k is in the reciprocal axes of the conventional cell.", "In r²SCAN, a gap as narrow as this crystal's is often half the real one, or less."]}, "run_times": {"relaxation_and_ground_state": ["Our DFT code, r²SCAN single point, 5 runs (4 atoms): from 7 s (196 k-points, light settings) to 12 s (512 k-points) on 4 vCPUs (Intel Xeon), summing to 45 s.", "Our DFT code, r²SCAN relaxation (4 atoms, 256 k-points, 5 steps): 13 s on 4 vCPUs (Intel Xeon).", "Our DFT code, r²SCAN single point with band energies, 3 runs (4 atoms, 338 k-points): from 6 s (bands at 6 k-points) to 19 s (bands at 180 k-points) on 4 vCPUs (Intel Xeon), summing to 35 s.", "Together these used 6.2 vCPU-minutes."]}}